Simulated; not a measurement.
{"formula": "Y4AuBiSe2", "space_group": "P2/m", "property": "Bader charges", "method": {"name": "r²SCAN+rVV10, with Bader's analysis of the density", "program": "our DFT code", "known_error": "In our tests on over 100 crystals, our DFT code's and VASP's mean charges of an element differed by 0.01 e in the median, and by about 0.3 e at most, in perchlorates, where our DFT code's match a calculation with all the electrons."}, "notes": ["Sites are numbered by element in the order of the structure's list, and are given only where an element's atoms differ by 0.05 e or more.", "A Bader charge is not an oxidation state: in a salt it's usually smaller, and in an alloy it also counts how the atoms share the space.", "Our own script averages the atoms' charges, and gives any maximum of the density on a bond between two like atoms of a non-metal or metalloid to those atoms.", "Electrons between the atoms, as in an electride, count as an atom's unless the density has a maximum there.", "The values leave out spin–orbit coupling."], "values": {"mean_charges_e": {"Y": 1.73, "Au": -2.06, "Bi": -1.72, "Se": -1.57}, "charges_of_unlike_sites_e": {"Se1": -1.61, "Se2": -1.53}, "mean_basin_volumes_Å3": {"Y": 16.4, "Au": 36.9, "Bi": 41.1, "Se": 32.7}}, "structure": {"cell": {"a": 7.139, "b": 4.124, "c": 7.476, "beta": 108.49}, "sites": [["Y", "2m", 0.235, 0, 0.7377], ["Y", "2n", 0.2377, 0.5, 0.2538], ["Au", "1a", 0, 0, 0], ["Bi", "1e", 0.5, 0.5, 0], ["Se", "1f", 0, 0.5, 0.5], ["Se", "1g", 0.5, 0, 0.5]], "relaxed_in": "r²SCAN+rVV10", "starting_structure": "a calculated one from the Alexandria database"}, "ground_state": {"method": "r²SCAN+rVV10", "program": "our DFT code", "energy_above_hull_meV_per_atom": 79, "magnetic_order": "none"}, "run_times": {"this_property": ["Our DFT code, r²SCAN+rVV10 single point with Bader charges (8 atoms, 420 k-points): 16 s on 16 vCPUs (AMD EPYC)."]}}